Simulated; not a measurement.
{"formula": "Ti4Pt2Cu3", "space_group": "P-3m1", "property": "electric field gradients and quadrupole couplings", "method": {"name": "r²SCAN", "program": "dft", "known_error": "These runs use the DFT code's usual PAW data, as the ground state did."}, "notes": ["The gradients are for atoms at rest. Vzz is the tensor's principal value of largest size. A coupling is the size of eQVzz/h, for the isotope's tabulated quadrupole moment Q (Stone, IAEA, INDC(NDS)-0833, 2021). A site's number counts its element's sites in the structure's order.", "Spin–orbit coupling is left out, which can move the gradients at and beside Pt. In our tests it moved some heavy elements' by next to nothing, and Bi's in Bi₂Se₃ by over half.", "We haven't compared a gradient at Pt with measurement, so the known error doesn't cover it.", "The gradients are those of the magnetic state, whose order, uneven filling of the orbitals or slight distortion can give a site a gradient or an asymmetry that the structure's symmetry forbids. Where it makes a site's atoms differ, the largest is given. An NQR line leaves out the hyperfine field of that order, which would split it.", "The remaining notes are on the crystal's structure and ground state.", "r²SCAN can give a metal moments that are too large, or that the real one lacks, and can choose the wrong order."], "values": {"sites": {"Ti1": {"Vzz_1e21_V_per_m2": -3.92, "asymmetry": 0.02, "isotope": "49Ti", "quadrupole_coupling_size_MHz": 23.4, "highest_NQR_line_MHz": 5.02}, "Ti2": {"Vzz_1e21_V_per_m2": 2.92, "asymmetry": 0.01, "isotope": "49Ti", "quadrupole_coupling_size_MHz": 17.5, "highest_NQR_line_MHz": 3.74}, "Pt": {"Vzz_1e21_V_per_m2": 8.44, "asymmetry": 0.01, "Vzz_axis": "along c (along its bonds to Cu and Ti)"}, "Cu1": {"Vzz_1e21_V_per_m2": -0.89, "asymmetry": 0.04, "isotope": "63Cu", "quadrupole_coupling_size_MHz": 4.72, "highest_NQR_line_MHz": 2.36}, "Cu2": {"Vzz_1e21_V_per_m2": 1.41, "asymmetry": 0.02, "isotope": "63Cu", "quadrupole_coupling_size_MHz": 7.49, "highest_NQR_line_MHz": 3.75}}}, "structure": {"cell": {"a": 4.32, "c": 8.328}, "sites": [["Ti", "2c", 0, 0, 0.3499], ["Ti", "2d", "1/3", "2/3", 0.1239], ["Pt", "2d", "1/3", "2/3", 0.8175], ["Cu", "1a", 0, 0, 0], ["Cu", "2d", "1/3", "2/3", 0.4957]], "relaxed_in": "r²SCAN", "starting_structure": "a calculated one from the Alexandria database"}, "ground_state": {"method": "r²SCAN", "program": "dft", "energy_above_hull_meV_per_atom": 88, "magnetic_order": "antiferromagnetic"}, "notes_on_the_results": {"notes": ["By Löwdin's projections in the DFT code, Pt's d orbitals hold 8.90 electrons, and dxy + dx²−y² − (dxz + dyz)/2 − dz² is −0.02, with z along the axis of Vzz. These counts move charge from anions to cations, so they compare only between sites with like neighbours, and to about 0.03 electron. A positive imbalance makes Vzz more positive, but uneven p orbitals, which aren't counted, often outweigh it.", "The gradient at Pt is what is left of large parts that cancel.", "At Ti1, Ti2, Cu1 and Cu2, a coarser mesh of k-points may change the gradient by up to a quarter, or by 0.04 × 10²¹ V/m² where it is small."]}, "run_times": {"this_property": ["r²SCAN single point with electric field gradients (18 atoms, 720 k-points, spin-polarised): 6.5 min on 16 vCPUs (Intel Xeon).", "r²SCAN single point with electric field gradients on a coarser k-mesh as a check (18 atoms, 320 k-points, spin-polarised): 3.0 min on 16 vCPUs (Intel Xeon).", "r²SCAN single point (18 atoms, 432 k-points, spin-polarised): 2.5 min on 16 vCPUs (Intel Xeon).", "Together these used 3.2 vCPU-hours."]}}